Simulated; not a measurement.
{"formula": "Cs3K3HgF8", "space_group": "R-3m", "property": "refractive index and optical absorption", "method": {"name": "r²SCAN by independent particles, moved to HSE06's gap, without excitons, local fields, phonons or spin–orbit coupling", "program": "dft", "known_error": "In our tests on 54 crystals with direct gaps over 1.2 eV, it missed the refractive index measured below the gap by 3% on average, while Abbe numbers were about a quarter too high, and absorption near the edge was often only half the measured."}, "notes": ["If p, d or f levels of Hg form a band edge, spin–orbit coupling mixes them, which can brighten a weak or forbidden transition, though not one that parity forbids.", "The onsets rest on HSE06's gap, which is too narrow in such halides, and leave out excitons, which lower a real edge and so take back part of that error. In our tests on five, that gap lay from 1.5 eV under the measured edge of absorption to 0.3 above it.", "The remaining notes are on the crystal's structure and ground state.", "The gap of a halide in r²SCAN is typically 25 to 35% too narrow, by our tests.", "With spin–orbit coupling a gap in r²SCAN is usually too narrow, so it needn't be nearer the real one than the gap without."], "caution": "Some of these results are doubtful; see the notes after them.", "values": {"refractive_index_at_long_wavelengths": 1.47, "electronic_permittivity": 2.17, "refractive_index_at_589_nm": 1.48, "refractive_index_at_589_nm_by_polarisation": {"across c": 1.49, "along c": 1.48}, "birefringence_at_long_wavelengths": 0.005, "birefringence_at_589_nm": 0.005, "abbe_number": 63, "onset_of_direct_absorption_at_1_per_μm_eV": 6.17, "onset_above_band_gap_eV": 1.0, "onset_of_direct_absorption_at_10_per_μm_eV": 6.51, "direct_absorption_at_589_nm_per_μm": 0, "efficiency_of_an_ideal_solar_cell_0.5_μm_thick_by_direct_absorption_percent": 0.0}, "structure": {"cell": {"a": 7.767, "c": 20.067}, "sites": [["Cs", "9d", 0.5, 0, 0.5], ["K", "9e", 0.5, 0, 0], ["Hg", "3a", 0, 0, 0], ["F", "6c", 0, 0, 0.2614], ["F", "18h", 0.1462, 0.8538, 0.0633]], "relaxed_in": "r²SCAN", "starting_structure": "a calculated one from the Alexandria database"}, "ground_state": {"method": "r²SCAN", "program": "dft", "energy_above_hull_meV_per_atom": 37, "magnetic_order": "none"}, "notes_on_the_results": {"notes": ["Every transition is moved up by 1.28 eV, which makes the least direct gap 5.22 eV, as in HSE06. The band gap in HSE06 is 5.17 eV, and without phonons nothing is absorbed between the two.", "The transition across r²SCAN's least direct gap, at Γ, is forbidden or nearly so: its Kane energy 2|p|²/m is under 0.01 eV. The first transition at that point whose mean Kane energy is 1 eV or more lies 0.94 eV higher.", "Direct absorption that is under 1 per μm, but can still matter in a thick piece, begins at the least direct gap of 5.22 eV.", "The polarisations' onsets lie close together: their spread, from where one reaches 1 per μm to where all do, is 0.07 eV.", "Up to 12 eV, the mean ε₂, smoothed by 0.1 eV, has peaks of 1.1 at 7.1 eV, 1.5 at 7.7 eV, 0.97 at 10.1 eV and 1.5 at 11.3 eV.", "Spin–orbit coupling, which is left out, narrows the least direct gap by 0.11 eV, and may move the onsets by as much."]}, "run_times": {"this_property": ["HSE06 single point with band energies (15 atoms, 16 k-points, bands at 2 k-points): 22 s on 16 vCPUs (Intel Xeon).", "r²SCAN single point with independent-particle optics (15 atoms, 4×4×4 k-mesh, 130 bands, k·p interpolation between the k-points): 37 s on 4 vCPUs (AMD EPYC).", "r²SCAN single point with independent-particle optics (15 atoms, 4×4×4 k-mesh, 1 k-point for the optics, 34 empty bands): 19 s on 4 vCPUs (Intel Xeon).", "Together these used 9.6 vCPU-minutes."]}}